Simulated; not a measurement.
{"formula": "Pd13Se2", "space_group": "P-1", "property": "orbital make-up of the electronic states", "method": {"name": "r²SCAN, with Löwdin's projections of the states", "program": "our DFT code", "known_error": "In our tests on 61 crystals, our DFT code and VASP agreed within 0.05 eV on a centre and 1 point on a share nine times in ten, but another choice of orbitals often changes a share by 10 to 60% of itself, and typically moves a centre by 0.1 eV, or by 0.3 for an early metal's d and 0.7 for a metal's p."}, "notes": ["Our DFT code projects the states on free atoms' orbitals, made orthogonal by Löwdin's method, and our own script averages over energy, so counts and shares are approximate.", "A shell's centre is the mean energy of the middle 80% of its filled states, over all its element's atoms, and its marks are the means around their 10% and 90% points. Its count includes its share of the bonds, so a formally empty shell has one too.", "Energies are from the Fermi level, and states are counted down to −12 eV, or −17 for Se 4p. A shell may have gaps between its marks, so its centre is a mean and needn't be a level. Weight in a distant band can pull a mark far out, and the centre too.", "Densities of states are of both spins, and are converged to about 5%, except beside narrow peaks and in dips. Those at the Fermi level are averaged over about 0.1 eV, so beside a steep edge they take in its tail.", "The rest of the states lies in shells that aren't named, such as most elements' outer s, or in no orbital, as between the atoms. Most metals' empty p shells aren't projected on, so their neighbours' counts and shares take in part of that weight.", "These states are calculated without spin–orbit coupling, which would split Se 4p."], "structure": {"cell": {"a": 4.947, "b": 6.478, "c": 7.861, "alpha": 69.96, "beta": 79.37, "gamma": 81.99}, "sites": [["Pd", "1a", 0, 0, 0], ["Pd", "2i", 0.0363, 0.4227, 0.7149], ["Pd", "2i", 0.2357, 0.1925, 0.1985], ["Pd", "2i", 0.2512, 0.5955, 0.9392], ["Pd", "2i", 0.2732, 0.0014, 0.6627], ["Pd", "2i", 0.4552, 0.3752, 0.4007], ["Pd", "2i", 0.4836, 0.7934, 0.1352], ["Se", "2i", 0.1855, 0.8016, 0.4124]], "relaxed_in": "r²SCAN", "starting_structure": "a calculated one from the Alexandria database"}, "values": {"filled_shells": {"Pd 4d": {"electrons_per_atom": 9.3, "centre_eV": -2.47, "lower_mark_eV": -4.5, "upper_mark_eV": -0.6}, "Se 4p": {"electrons_per_atom": 4.0, "centre_eV": -5.63, "lower_mark_eV": -6.9, "upper_mark_eV": -1.5}}, "states_at_the_fermi_level_per_eV_per_atom": 0.81, "mean_states_per_eV_per_atom_in_ranges_from_the_fermi_level": {"−1.5 to 0 eV": 1.67, "−0.3 to 0 eV": 1.3, "0 to 0.3 eV": 0.62, "0 to 1.5 eV": 0.41}, "shares_at_the_fermi_level_percent": {"Pd 4d": 83, "Se 4p": 8, "the rest": 10}, "states_at_the_fermi_level_per_eV_per_atom_of_its_element": {"Pd 4d": 0.78, "Se 4p": 0.46}}, "ground_state": {"method": "r²SCAN", "program": "our DFT code", "energy_above_hull_meV_per_atom": 39, "magnetic_order": "none"}, "notes_on_the_results": {"notes": ["Within 1.5 eV of the Fermi level the density of states, per eV and atom and averaged over about 0.1 eV, is highest (1.84) at −0.95 eV. Within 1.5 eV of the Fermi level it is lowest (0.24) at +1.40 eV."]}, "run_times": {"this_property": ["Our DFT code, r²SCAN single point with density of states (15 atoms, 240 k-points, 1,386-point k-mesh for the density of states): 2.6 min on 16 vCPUs (AMD EPYC)."]}}